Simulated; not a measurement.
{"formula": "TaVRu2Sb2", "space_group": "Pm", "property": "effective masses", "method": {"name": "r²SCAN without spin–orbit coupling or phonons, as the bare bands' conductivity masses, averaged over each edge's carriers at 300 K", "program": "The DFT code and BoltzTraP2 26.3.1", "known_error": "We have no test on the edges of a gap that may lie between d levels, whose masses depend strongly on the functional."}, "notes": ["A carrier's mass is the harmonic mean over directions.", "The distance to the next band is the least at one k-point, among the states within 0.1 eV of the edge.", "Coordinates of k are in the reciprocal axes of the conventional cell."], "caution": "Some of these results are doubtful; see the notes after them.", "values": {"electron_mass_mₑ": 0.55, "electron_masses_by_direction_mₑ": {"normal to the ab plane": 0.48, "along b": 0.59, "along a": 0.61}, "electron_density_of_states_mass_mₑ": 0.58, "effective_density_of_conduction_states_at_300_K_per_cm3": 1.1e+19, "conduction_bottom_at": "zone-boundary point k = (0, 0.5, 0.5)", "distance_to_the_next_conduction_band_eV": 0.07, "hole_mass_mₑ": 0.77, "hole_masses_by_direction_mₑ": {"at 12° from c": 0.75, "at 12° from the normal to the bc plane": 0.77, "along b": 0.8}, "hole_density_of_states_mass_mₑ": 1.3, "effective_density_of_valence_states_at_300_K_per_cm3": 3.9e+19, "valence_top_at": "zone-boundary point k = (0, 0.5, 0)", "distance_to_the_next_valence_band_eV": 0.0}, "structure": {"cell": {"a": 8.6, "b": 4.308, "c": 12.899, "beta": 109.45}, "sites": [["Ta", "1a", 0, 0, 0], ["Ta", "1a", 0.2471, 0, 0.4984], ["Ta", "1a", 0.498, 0, -0.0001], ["Ta", "1b", 0.6239, 0.5, 0.7484], ["V", "1a", 0.7481, 0, 0.4966], ["V", "1b", 0.1213, 0.5, 0.7464], ["V", "1b", 0.3746, 0.5, 0.2498], ["V", "1b", 0.8729, 0.5, 0.2499], ["Ru", "1a", 0.1836, 0, 0.8715], ["Ru", "1a", 0.4387, 0, 0.3736], ["Ru", "1a", 0.6873, 0, 0.8746], ["Ru", "1a", 0.9317, 0, 0.3722], ["Ru", "1b", 0.0644, 0.5, 0.1278], ["Ru", "1b", 0.3071, 0.5, 0.624], ["Ru", "1b", 0.5608, 0.5, 0.1269], ["Ru", "1b", 0.8123, 0.5, 0.6209], ["Sb", "1a", 0.125, 0, 0.251], ["Sb", "1a", 0.3716, 0, 0.7489], ["Sb", "1a", 0.6229, 0, 0.2496], ["Sb", "1a", 0.8736, 0, 0.745], ["Sb", "1b", 0.2477, 0.5, 0.9983], ["Sb", "1b", 0.4996, 0.5, 0.4976], ["Sb", "1b", 0.7507, 0.5, 0.0026], ["Sb", "1b", 0.9947, 0.5, 0.4957]], "relaxed_in": "r²SCAN", "starting_structure": "a calculated one from the Open Quantum Materials Database"}, "ground_state": {"method": "r²SCAN", "program": "dft", "energy_above_hull_meV_per_atom": 14, "magnetic_order": "none"}, "notes_on_the_results": {"notes": ["HSE06 puts the valence top at zone-boundary point k = (0, 0, 0.5), so the holes' masses may differ from these.", "The gap of these bands, 0.48 eV, is well under HSE06's with spin–orbit coupling, 1.13, but HSE06 can overstate the gaps of such compounds, so either may be the nearer.", "The remaining notes are on the crystal's structure and ground state.", "In r²SCAN, a gap as narrow as this crystal's is often half the real one, or less."]}, "run_times": {"this_property": ["r²SCAN single point with band energies, 6 runs (24 atoms, 48 k-points): from 26 s (bands at 5 k-points) to 4.7 min (bands at 320 k-points) on 16 vCPUs, summing to 14 min.", "BoltzTraP2, band interpolation and Boltzmann transport (24 atoms, 15 bands, 525 irreducible k-points): 18 s on 4 vCPUs (Intel Xeon).", "Together these used 3.8 vCPU-hours."]}}